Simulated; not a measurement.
{"fragment": "Mo(NH)(CO)3", "formula": "MoC3HNO3", "face": "β-Mo₂N(001)", "about": "Part of a network of reactions for the thermal atomic layer deposition of Mo2N on itself. The slab was cut from the crystal at rev-vdW-DF2's lattice (a = 4.244, c = 7.987 Å), and is 10.3 Å thick, with its lowest 67% of atoms held and Mo and N outermost. In rev-vdW-DF2 it had the lowest surface energy of 12 endings with the film's own formula, of 8 low-index faces that aren't polar, each in its smallest cell. In rev-vdW-DF2's tests of this slab with Cl, CO and an adatom, a finer k-mesh than the energies' moved an energy of adsorption by up to 0.03 eV (1.3%), a wider cell (where the site was the same) by 0.01 eV (0.4%), and more held layers by 0.01 eV (0.6%), where the percentages are of those energies' mean size. In rev-vdW-DF2 3.5% of the bulk crystal's phonon modes are imaginary, down to 125i cm⁻¹, so it may distort, though this slab didn't. By that functional's static energies this ending would take up more N wherever the film is stable, so a lone fragment here binds to a face that would probably be partly covered. Vibrations are taken on a rigid slab, so by the reduced mass the stretch of a bond to one of its N, other than H's, can be a quarter or more too low. The film is taken to be this form of the crystal, though it may grow in another, or be amorphous.", "method": "Plane-wave PAW DFT. rev-vdW-DF2 made the structures and vibrations, from starts that learned potentials proposed, and r²SCAN+rVV10, optB88-vdW and RPBE are single points on those structures. optB88-vdW is close kin to rev-vdW-DF2, so their agreement shows little, and RPBE has no dispersion, so it binds large fragments too weakly. A star marks what is adsorbed. Each fragment is alone in its cell on a clean face, where a film that grows is crowded and rough. Energies are electronic, with no zero-point energy unless they say so. The slab is Mo72N36, with its lowest 72 atoms held, in a cell of 1.08 nm² by 27.5 Å, with a dipole correction. Its k-mesh is 2×2 shifted for structures and 3×3 shifted for energies, which are extrapolated from a Gaussian smearing of 0.2 eV. Each energy had a search for lower electronic states. rev-vdW-DF2's also tested for a magnet, and the other methods have spin only where it found one. Free molecules and solids were relaxed in rev-vdW-DF2 too, in cells and meshes of their own, and each method has one cutoff for them and the slab. Atoms count as bonded within 1.22 times the sum of their covalent radii plus 0.1 Å, and hollows of different stacking aren't told apart. Wavenumbers are with the slab held still, so by the reduced mass the stretch of a bond to one of its atoms is too low, by up to about half where that atom is much the lighter.", "search": "The learned potential PET-MAD relaxed 112 starts, which were made by docking it at random sites. It then tried 96 changes to the lowest. Another learned potential relaxed 144 more starts. DFT relaxed 5 of the proposed structures.", "known_errors": ["Against 9 binding energies of H, O and small molecules on Ru, Rh and Ir, derived from measurements, the mean absolute error was 0.33 eV (29% of the mean size) in rev-vdW-DF2, 0.49 (43%) in r²SCAN+rVV10, 0.33 (29%) in optB88-vdW and 0.29 (25%) in RPBE. In rev-vdW-DF2, all of them were too strong. RPBE's error is mostly that of NH₃ and two alkanes, which it binds too weakly or not at all. In rev-vdW-DF2, 7 differences between them of over 0.2 eV (0.61 on average) were 25% off, and 100% had the right sign. So rev-vdW-DF2 missed our pass mark (0.2 eV and 25%, with differences under 50% off and 85% right in sign). Trends between faces are barely tested. No measured case had a halogen, a precursor or a large ligand, or was on Mo or a compound.", "In all 26 whole reactions that were checked against tabulated enthalpies (of metal halides, carbonyls and RuO₄), all four methods put the way from the gaseous precursor to the film too far uphill, by a mean 1.6 to 1.9 eV a molecule (47% to 57% of the mean size). Their spread doesn't show this error, and how it's shared among the steps is unknown.", "A random 75 early fragments were searched again, about three times as hard and from another seed. In rev-vdW-DF2 that found a state over 0.1 eV lower (3% of a mean formation energy) in 6 of them, by at most 0.8 eV. The larger ones among them had had about 50 to 65 starts on PET-MAD, where later ones have 112."], "first_starts_that_became_something_else_on_PET-MAD": {"Mo(NH)(CO)2* + CO*": 19, "Mo(CO)3* + NH*": 3}, "formation_energy_eV": {"reaction": "Mo(solid) + 3 CH4(g) + 3 H2O(g) + NH3(g) → Mo(NH)(CO)3* + 10 H2(g)", "rev-vdW-DF2": 2.98, "r²SCAN+rVV10": 3.49, "optB88-vdW": 2.65, "RPBE": 5.21, "range": "2.56 eV, 71% of their mean size (0.84 eV without RPBE)", "signs": "agree"}, "in_rev-vdW-DF2": {"bonded": "Mo to 4 Mo and 1 N; C to 1 Mo; O to 1 Mo; C to 2 Mo; O to 2 Mo; N to 2 Mo", "bonds_to_the_slab_Å": {"Mo1–N(s)": [2.16], "Mo1–Mo(s)": [2.63, 2.82, 3.15, 3.35], "C2–Mo(s)": [2.53], "O3–Mo(s)": [2.21], "C6–Mo(s)": [2.1, 2.22], "O7–Mo(s)": [2.18, 2.29], "N8–Mo(s)": [2.11, 2.15]}, "own_bonds_Å": {"Mo1–C2": 1.91, "C2–O3": 1.24, "Mo1–C4": 2.02, "C4–O5": 1.16, "Mo1–C6": 2.21, "C6–O7": 1.36, "Mo1–N8": 2.17, "N8–H9": 1.03}, "bader_charge_e": -1.99, "bader_charges_e": {"Mo1": 1.33, "C2": 0.36, "O3": -1.19, "C4": 0.77, "O5": -1.1, "C6": -0.18, "O7": -1.09, "N8": -1.26, "H9": 0.35}, "work_function_eV": {"clean": 4.15, "with_it": 4.88}, "d_band_centre_of_the_bonded_atoms_when_clean_eV": -0.31, "largest_move_of_a_slab_atom_Å": 0.37, "wavenumbers_cm-1": "44 49 97 132 152 188 241 272 295 308 341 370 391 415 423 438 467 479 533 546 552 768 808 1004 1492 1951 3363", "poses_and_their_eV_above_it_on_the_structures_mesh": [["Mo to 4 Mo and 1 N; C to 1 Mo; O to 1 Mo; C to 2 Mo; O to 2 Mo; N to 2 Mo", 0.0], ["Mo to 4 Mo and 1 N; C to 2 Mo; O to 2 Mo; C to 1 Mo; O to 1 Mo; N to 2 Mo", 0.04], ["Mo to 4 Mo and 1 N; C to 2 Mo; O to 1 Mo; C to 1 Mo; N to 2 Mo", 0.19], ["Mo to 4 Mo and 1 N; O to 1 Mo (×2); C to 1 Mo; N to 2 Mo", 0.36]], "structure_Å": "Mo1 0.00 0.00 1.69; C2 1.89 -0.23 1.64; O3 3.11 -0.41 1.72; C4 0.24 -0.20 3.68; O5 0.43 -0.34 4.81; C6 -0.60 -2.03 1.05; O7 -0.54 -3.36 1.30; N8 -0.65 2.04 1.34; H9 -0.72 2.80 2.02; Mo(s) 0.89 -1.29 -0.43; Mo(s) -2.00 1.83 -0.27; N(s) -0.59 0.27 -0.37; Mo(s) -2.10 -1.34 -0.24; Mo(s) 0.90 1.93 -0.16; Mo(s) 3.85 -1.12 -0.24; Mo(s) -2.02 -4.16 -0.25; Mo(s) 0.78 -4.14 -0.24"}, "run_times": ["a search for a fragment's poses with the learned potential PET-MAD (117 atoms): 1,901 s on 16 vCPUs (AMD EPYC).", "relaxations with a learned potential, and not DFT (117 atoms): 41 s on one shared H100.", "rev-vdW-DF2 relaxation of a slab, 6 runs (108 to 117 atoms): 56 to 550 s each on 16 vCPUs (AMD EPYC, Intel Xeon).", "rev-vdW-DF2 single point on a slab, with a search for lower electronic states, 3 runs (108 to 117 atoms): 31 to 1,487 s each on 16 vCPUs (AMD EPYC, Intel Xeon).", "r²SCAN+rVV10 single point on a slab, with a search for lower electronic states, 2 runs (108 to 117 atoms): 227 to 404 s each on 16 vCPUs (AMD EPYC, Intel Xeon).", "optB88-vdW single point on a slab, with a search for lower electronic states, 2 runs (108 to 117 atoms): 95 to 203 s each on 16 vCPUs (Intel Xeon).", "RPBE single point on a slab, with a search for lower electronic states, 2 runs (108 to 117 atoms): 122 s each on 16 vCPUs (Intel Xeon).", "rev-vdW-DF2 force constants of an adsorbate by finite differences in the DFT code, 2 runs (117 atoms): 879 to 2,381 s each on 16 vCPUs (Intel Xeon)."]}